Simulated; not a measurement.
{"formula": "Ta3Sb(PO4)6", "space_group": "R3", "property": "electronic permittivity and Born charges", "method": {"name": "HSE06 perturbation theory, with the ions held, on the structure from r²SCAN", "program": "dft", "known_error": "In our tests of HSE06 on 19 crystals without moments, the electronic permittivity was typically 2% from the measured one, and at worst 35% too low."}, "notes": ["The indices and the reflectance, at normal incidence, hold well below the gap and above the vibrations, and the polarisability is by Clausius and Mossotti's relation. A single permittivity is a mean over directions, and the single index and the reflectance follow from the mean electronic permittivity. The principal indices are listed lowest first, and the birefringence is their spread.", "Tensors have x along a and y in the plane of a and b, and a Born tensor is that of the atom at its site's listed position, with a row for each direction of the field. An element's sites are numbered in the structure's order.", "The structure's stability wasn't tested in HSE06.", "The values leave out spin–orbit coupling.", "The remaining notes are on the crystal's structure and ground state.", "The gap in r²SCAN is typically 20 to 30% too narrow, by our tests."], "structure": {"cell": {"a": 8.726, "c": 22.379}, "sites": [["Ta", "3a", 0, 0, 0], ["Ta", "3a", 0, 0, 0.2175], ["Ta", "3a", 0, 0, 0.4986], ["Sb", "3a", 0, 0, 0.7191], ["P", "9b", 0.0006, 0.7153, 0.6074], ["P", "9b", 0.0235, 0.2802, 0.1077], ["O", "9b", 0.0204, 0.8249, 0.5507], ["O", "9b", 0.0458, 0.1951, 0.1646], ["O", "9b", 0.0753, 0.2074, 0.0529], ["O", "9b", 0.075, 0.494, 0.4365], ["O", "9b", 0.1501, 0.6848, 0.9294], ["O", "9b", 0.164, 0.4785, 0.1138], ["O", "9b", 0.1738, 0.7316, 0.3259], ["O", "9b", 0.1825, 0.729, 0.619]], "relaxed_in": "r²SCAN", "starting_structure": "a calculated one from the Materials Project"}, "values": {"electronic_permittivity": 3.05, "refractive_index": 1.75, "principal_refractive_indices": [1.728, 1.757, 1.757], "birefringence": 0.029, "reflectance_below_the_gap": 0.074, "electronic_polarisability_Å3_per_formula_unit": 47.7, "electronic_permittivity_tensor": [[3.09, 0, 0], [0, 3.09, 0], [0, 0, 2.99]], "born_charges_e": [{"site": "Ta1", "mean": 6.76, "tensor": [[6.75, -0.75, 0], [0.75, 6.75, 0], [0, 0, 6.79]]}, {"site": "Ta2", "mean": 6.91, "tensor": [[6.96, -0.9, 0], [0.9, 6.96, 0], [0, 0, 6.81]]}, {"site": "Ta3", "mean": 6.9, "tensor": [[6.98, -0.15, 0], [0.15, 6.98, 0], [0, 0, 6.74]]}, {"site": "Sb", "mean": 5.06, "tensor": [[5.23, -0.31, 0], [0.31, 5.23, 0], [0, 0, 4.7]]}, {"site": "P1", "mean": 4.63, "tensor": [[4.73, 0.23, 0.73], [-0.79, 4.79, 0.01], [1.03, 0.66, 4.37]]}, {"site": "P2", "mean": 4.51, "tensor": [[4.11, 0.4, 0.16], [-0.73, 5.06, 0.24], [0.72, 1.2, 4.35]]}, {"site": "O1", "mean": -2.21, "tensor": [[-1.52, 0.74, -0.9], [0.87, -2.49, 1.45], [-0.86, 1.25, -2.62]]}, {"site": "O2", "mean": -2.28, "tensor": [[-1.44, 0.65, -0.89], [0.66, -2.65, 1.57], [-0.78, 1.19, -2.74]]}, {"site": "O3", "mean": -2.16, "tensor": [[-1.39, 0.53, 0.67], [0.6, -2.45, -1.45], [0.57, -1.43, -2.64]]}, {"site": "O4", "mean": -1.94, "tensor": [[-1.99, -1.32, 0.52], [-1.06, -2.49, 0.64], [0.62, 1.06, -1.34]]}, {"site": "O5", "mean": -2.39, "tensor": [[-4.15, -0.42, 1.3], [-0.44, -1.23, 0.08], [1.82, 0.09, -1.78]]}, {"site": "O6", "mean": -2.36, "tensor": [[-1.35, -0.89, -0.47], [-0.95, -3.96, -1.34], [-0.63, -1.47, -1.76]]}, {"site": "O7", "mean": -1.97, "tensor": [[-2.47, -0.16, -1.41], [0.1, -1.07, 0.13], [-1.26, 0.02, -2.39]]}, {"site": "O8", "mean": -2.37, "tensor": [[-4.14, 0.43, -1.38], [0.54, -1.17, 0.23], [-1.75, 0.19, -1.8]]}]}, "ground_state": {"method": "r²SCAN", "program": "dft", "energy_above_hull_meV_per_atom": 0, "magnetic_order": "none"}, "run_times": {"this_property": ["HSE06 single point (34 atoms, 2×2×2 k-mesh): 31 s on 16 vCPUs (Intel Xeon).", "HSE06 DFPT permittivity and Born charges with their ground state (34 atoms, 2×2×2 k-mesh, further k-points of its own for the field's response): 88 s on 16 vCPUs (Intel Xeon).", "Together these used 32 vCPU-minutes."]}}